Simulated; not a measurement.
{"formula": "Mg2RhPt3Si4", "space_group": "P-4m2", "property": "optical response and colour of a metal", "method": {"name": "r²SCAN", "program": "dft", "known_error": "In our tests on 21 metals, its reflectance near 633 nm missed the measured one by 4 percentage points in the median, but by 19 to 28 in copper, TiN and AuAl₂, and in an earlier test by 38 in VN."}, "notes": ["The spectrum is that of independent particles, without local fields or spin–orbit coupling. The free electrons' damping isn't calculated, but taken as 0.1 eV. The transitions between bands are smeared by 0.1 eV, and their lifetimes, which would smooth peaks and dips, are left out.", "A reflectance is a flat surface's at normal incidence, and the colour is that of its mirror reflection in daylight. They and ε are means over polarisations. The film is free-standing and has that mean ε, and the sunlight is AM1.5G. The sphere is far smaller than the wavelength, and a value for a range is a mean over photon energy. The dip is the lowest clear local minimum from 390 to 750 nm, and its place is only rough.", "The lowest plasmon is taken as the first energy at which ε₁ rises through zero with an ε₂ under 2, or under 5 if that zero is sharp. The strongest peak of energy loss can lie far higher. Over 8 eV ε₁ often grazes zero, so the plasmon can be many eV wide, and another zero could have counted. Its energy hasn't been tested against measurement."], "structure": {"cell": {"a": 3.923, "c": 10.406}, "sites": [["Mg", "2g", 0, 0.5, 0.244], ["Rh", "1a", 0, 0, 0], ["Pt", "1b", 0.5, 0.5, 0], ["Pt", "2g", 0, 0.5, 0.6391], ["Si", "1c", 0.5, 0.5, 0.5], ["Si", "1d", 0, 0, 0.5], ["Si", "2g", 0, 0.5, 0.8656]], "relaxed_in": "r²SCAN", "starting_structure": "a calculated one from the Alexandria database"}, "values": {"unscreened_plasma_energy_of_free_electrons_eV": 4.71, "least_unscreened_plasma_energy_over_polarisations_eV": 3.55, "polarisation_of_plasmon_and_onset": "across c", "lowest_plasmon_eV": 19.12, "interband_onset_eV": null, "reflectance_percent": {"450 nm": 54, "550 nm": 53, "633 nm": 56, "650 nm": 58}, "permittivity_at_633_nm": {"ε1": -5.2, "ε2": 20}, "dip_in_reflectance": {"wavelength_nm": 540, "reflectance_percent": 52}, "interband_ε2": {"0.5 eV": 70, "0.75 eV": 39, "1 eV": 34, "1.25 eV": 25, "1.5 eV": 23, "2 eV": 19, "3 eV": 9.3, "5 eV": 6.8}, "plasmonic_quality_−ε1/ε2_at_633_nm": 0.27, "colour_CIELAB": {"L*": 78, "a*": 2, "b*": -1, "C*": 3}, "sunlight_absorbed_by_an_opaque_piece_percent": 38, "daylight_through_a_10_nm_film_percent": 26, "width_of_hyperbolic_range_eV": 0.0, "absorption_of_a_small_sphere_in_water_um2_per_um3": {"400 to 700 nm": 18, "700 to 1350 nm": 5.9}, "mean_interband_ε2_from_800_to_2500_nm": 36}, "ground_state": {"method": "r²SCAN", "program": "dft", "energy_above_hull_meV_per_atom": 86, "magnetic_order": "none"}, "notes_on_the_results": {"notes": ["The free electrons' plasma energy is 4.71 eV (5.2 across c and 3.5 along c). The plasmon is given for light polarised across c, where the crystal conducts best. That polarisation's ε₁ first rises through zero at 2.22 eV, but with an ε₂ of 12 that is too damped to count as a plasmon. The lowest zero that is sharp, or has little loss, is the plasmon at 19.12 eV.", "Up to 8 eV, the mean ε₂ of the transitions between bands has a local peak of 7.9 at 4.4 eV. For light polarised across c, the ε₂ of the transitions between bands is already over 1 at 0.3 eV, the lowest energy that is looked at, so no onset is given. A clear window, in which it stays under 1 just above the plasmon, is looked for only where the plasmon lies under 5 eV.", "At 633 nm, by axis, ε is −2.6 + 13i across c and −11 + 33i along c. Depending on the polarisation, it reflects 51% across c and 67% along c, a contrast of 16 points.", "Between 0.5 and 5 eV, a small sphere of it in water absorbs with its most prominent peak at 3.50 eV, where its cross-section for each volume is 56 μm² per μm³ and ε is −3.1 + 4.0i for the polarisation that absorbs most. The sphere's plasmon needs ε₁ near −3.5 and a small ε₂.", "From 6.56 eV to 8 eV, the highest that is looked at, ε₁ is negative for one polarisation and positive for another, and that is the widest of several such stretches. But to count as hyperbolic it has to be larger in size than ε₂ in both, and no such range is 0.05 eV wide. Within that stretch it comes nearest at 7.40 eV, where ε is 1.4 + 5.8i across c and −1.3 + 5.9i along c."]}, "run_times": {"this_property": ["r²SCAN single point with independent-particle optics (10 atoms, 384 k-points, 192-point k-mesh for the optics, 125 bands, k·p interpolation between the k-points): 67 s on 4 vCPUs (AMD EPYC)."]}}